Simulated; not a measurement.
{"formula": "Cu2Au2Sn", "space_group": "P4/mbm", "property": "electric field gradients and quadrupole couplings", "method": {"name": "r²SCAN", "program": "dft", "known_error": "These runs use's own PAW data, which differ from the ground state's."}, "notes": ["The gradients are for atoms at rest. Vzz is the tensor's principal value of largest size. A coupling is the size of eQVzz/h, for the isotope's tabulated quadrupole moment Q (Stone, IAEA, INDC(NDS)-0833, 2021).", "Spin–orbit coupling is left out, which can move the gradients at and beside Au and Sn. In our tests it moved some heavy elements' by next to nothing, and Bi's in Bi₂Se₃ by over half."], "caution": "Some of these results are doubtful; see the notes after them.", "structure": {"cell": {"a": 6.963, "c": 3.384}, "sites": [["Cu", "4g", 0.1342, 0.6342, 0], ["Au", "4h", 0.342, 0.842, 0.5], ["Sn", "2a", 0, 0, 0]], "relaxed_in": "r²SCAN", "starting_structure": "a calculated one from the Alexandria database"}, "values": {"sites": {"Cu": {"Vzz_1e21_V_per_m2": 2.9, "asymmetry": 0.1, "isotope": "63Cu", "quadrupole_coupling_size_MHz": 15.4, "highest_NQR_line_MHz": 7.74}, "Au": {"Vzz_1e21_V_per_m2": 10.2, "asymmetry": 0.81, "Vzz_axis": "at right angles to c", "isotope": "197Au", "quadrupole_coupling_size_MHz": 135, "highest_NQR_line_MHz": 74.4}, "Sn": {"Vzz_1e21_V_per_m2": 13.9, "asymmetry": 0.0}}}, "ground_state": {"method": "r²SCAN", "program": "dft", "energy_above_hull_meV_per_atom": 89, "magnetic_order": "none"}, "notes_on_the_results": {"notes": ["By Löwdin's projections in the DFT code, Au's d orbitals hold 9.73 electrons, and dxy + dx²−y² − (dxz + dyz)/2 − dz² is +0.01, with z along the axis of Vzz. These counts move charge from anions to cations, so they compare only between sites with like neighbours, and to about 0.03 electron. A positive imbalance makes Vzz more positive, but uneven p orbitals, which aren't counted, often outweigh it.", "The gradient at Au is less sure than the known error says. Those of linear gold(I) were 11 to 38% too small, and those of square-planar gold(III) up to 1.9 mm/s off, most of all where the measured one is near zero.", "At Cu and Sn, a coarser mesh of k-points may change the gradient by up to a quarter, or by 0.04 × 10²¹ V/m² where it is small.", "Where the asymmetry is near 1, Vzz's sign and axis say little."]}, "run_times": {"this_property": ["r²SCAN single point with electric field gradients (10 atoms, 2,352 k-points): 2.0 min on 4 vCPUs (Intel Xeon).", "r²SCAN single point with electric field gradients on a coarser k-mesh as a check (10 atoms, 1,176 k-points): 99 s on 4 vCPUs (Intel Xeon).", "r²SCAN single point (10 atoms, 500 k-points): 26 s on 4 vCPUs (Intel Xeon).", "Together these used 16 vCPU-minutes."]}}